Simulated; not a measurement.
{"formula": "CaCuGe2O6", "space_group": "P2_1/c", "property": "phonon spectrum", "method": {"name": "harmonic phonons by finite displacements in r²SCAN", "program": "The DFT code for the forces and phonopy 4.13 for the interpolation, with our own scripts for the force constants and sums", "known_error": "In our tests of r²SCAN on magnetic insulators, mostly with a U, the highest optical frequency at Γ, without any longitudinal shift, was typically 1% from the measured one and at worst 35% (17 crystals), and the entropy, which lacks the spins' part, up to 22% too low (4)."}, "notes": ["The force constants are from frozen waves at 8 distinct wavevectors, on a superlattice that is at least 10 Å across.", "The LO–TO splitting is from Born charges and ε∞ found by perturbation theory with PBEsol+U, on the crystal as relaxed in PBEsol+U, with a U of 7 eV on Cu, so the longitudinal modes and the highest frequency are less sure than the rest.", "The optical frequencies at Γ are without the shift of the longitudinal modes.", "The sums over the modes are given whether or not the crystal survives to each temperature, and leave out anharmonicity, thermal expansion and the spins' part.", "An instability between the calculated wavevectors could be missed, as could a weak one to a uniform strain.", "The Debye temperature is that of a Debye spectrum with the same mean frequency, and can lie far from the usual one, which rests on the sound waves.", "The dispersion's lines are in the reciprocal axes of the conventional cell, and run from Γ up to the wave that doubles the primitive cell. A point with * is interpolated, which is least sure for the lowest branches, and can make a real mode imaginary. At ζ = 0 the longitudinal modes have their shift for that direction. Only the lowest and the highest modes are listed, and … stands for the rest.", "Wavevectors q are in the reciprocal axes of the conventional cell.", "The remaining notes are on the crystal's structure and ground state.", "r²SCAN can choose the wrong magnetic order, or give one to a crystal that really has none."], "caution": "The crystal's structure or ground state is in some doubt; see the notes after the results.", "structure": {"cell": {"a": 10.115, "b": 9.236, "c": 5.188, "beta": 104.35}, "sites": [["Ca", "4e", 0.213, 0.0454, 0.0267], ["Cu", "4e", 0.2743, 0.661, 0.0258], ["Ge", "4e", 0.0073, 0.1488, 0.4193], ["Ge", "4e", 0.4487, 0.1507, 0.6517], ["O", "4e", 0.0608, 0.523, 0.822], ["O", "4e", 0.0999, 0.2522, 0.696], ["O", "4e", 0.1613, 0.6817, 0.2746], ["O", "4e", 0.3474, 0.0151, 0.7226], ["O", "4e", 0.3745, 0.635, 0.7589], ["O", "4e", 0.3978, 0.1912, 0.3038]], "relaxed_in": "r²SCAN", "starting_structure": "a measured one from the Crystallography Open Database"}, "values": {"has_imaginary_modes": false, "highest_frequency_cm-1": 879, "optical_frequencies_at_gamma_cm-1": [73, 91, 92, 92, 95, 101, 111, 112, 114, 123, 129, 129, 133, 135, 139, 139, 152, 155, 161, 164, 165, 172, 172, 178, 184, 186, 188, 193, 193, 195, 197, 202, 204, 212, 213, 216, 225, 226, 227, 234, 244, 244, 247, 254, 255, 257, 257, 260, 262, 265, 279, 280, 288, 292, 292, 299, 302, 312, 317, 324, 331, 334, 345, 354, 357, 366, 386, 391, 404, 407, 412, 417, 427, 428, 448, 451, 452, 460, 476, 478, 479, 479, 490, 503, 505, 511, 524, 532, 536, 540, 557, 559, 574, 646, 657, 659, 686, 692, 697, 704, 710, 731, 732, 737, 740, 741, 749, 780, 785, 792, 804, 804, 809, 829, 832, 835, 859], "highest_longitudinal_frequency_at_gamma_cm-1": 879, "frequencies_at_zone_boundary_cm-1": {"q = (1/2, 0, 0)": [43, 54, 54, 56, 86, 94, 98, 99, 104, 106, 109, 114, 120, 123, 125, 132, 133, 144, 151, 152, 157, 158, 162, 162, 164, 168, 172, 176, 180, 190, 190, 190, 197, 198, 205, 213, 216, 216, 222, 225, 232, 235, 236, 240, 248, 248, 257, 257, 257, 262, 267, 273, 276, 280, 280, 287, 290, 294, 299, 302, 312, 316, 323, 329, 338, 340, 358, 358, 373, 382, 391, 404, 408, 413, 414, 427, 439, 444, 446, 459, 460, 476, 479, 485, 488, 489, 502, 504, 511, 530, 534, 534, 546, 555, 563, 571, 646, 657, 660, 690, 698, 704, 710, 728, 731, 733, 741, 743, 749, 767, 783, 785, 792, 799, 808, 812, 829, 832, 835, 877], "q = (0, 1/2, 0)": [56, 56, 62, 62, 86, 86, 94, 94, 104, 104, 107, 107, 125, 125, 132, 132, 139, 139, 147, 147, 158, 158, 169, 169, 172, 172, 178, 178, 186, 186, 189, 189, 197, 197, 199, 199, 219, 219, 222, 222, 227, 227, 230, 230, 238, 238, 250, 250, 260, 260, 263, 263, 274, 274, 285, 285, 307, 307, 309, 309, 320, 320, 329, 329, 346, 346, 367, 367, 382, 382, 402, 402, 411, 411, 424, 424, 438, 438, 458, 458, 472, 472, 474, 474, 487, 487, 502, 502, 520, 520, 534, 534, 550, 550, 573, 573, 653, 653, 678, 678, 698, 698, 707, 707, 732, 732, 739, 739, 751, 751, 783, 783, 797, 797, 818, 818, 833, 833, 855, 855], "q = (1/2, 1/2, 0)": [57, 57, 77, 77, 79, 79, 81, 81, 108, 108, 121, 121, 125, 125, 130, 130, 144, 144, 150, 150, 155, 155, 162, 162, 173, 173, 175, 175, 183, 183, 190, 190, 192, 192, 206, 206, 216, 216, 223, 223, 224, 224, 235, 235, 242, 242, 248, 248, 255, 255, 267, 267, 277, 277, 287, 287, 305, 305, 308, 308, 321, 321, 328, 328, 347, 347, 368, 368, 382, 382, 397, 397, 404, 404, 424, 424, 434, 434, 459, 459, 470, 470, 479, 479, 487, 487, 502, 502, 520, 520, 535, 535, 552, 552, 568, 568, 652, 652, 684, 684, 697, 697, 707, 707, 732, 732, 741, 741, 755, 755, 783, 783, 792, 792, 819, 819, 833, 833, 856, 856], "q = (0, 1/2, 1/2)": [82, 82, 101, 101, 103, 103, 117, 117, 118, 118, 121, 121, 130, 130, 138, 138, 142, 142, 150, 150, 153, 153, 162, 162, 165, 165, 179, 179, 182, 182, 194, 194, 195, 195, 207, 207, 210, 210, 225, 225, 229, 229, 235, 235, 238, 238, 242, 242, 253, 253, 264, 264, 281, 281, 281, 281, 289, 289, 293, 293, 320, 320, 334, 334, 345, 345, 346, 346, 383, 383, 402, 402, 421, 421, 428, 428, 452, 452, 462, 462, 463, 463, 474, 474, 494, 494, 516, 516, 533, 533, 554, 554, 565, 565, 567, 567, 672, 672, 688, 688, 690, 690, 702, 702, 741, 741, 747, 747, 761, 761, 768, 768, 790, 790, 800, 800, 835, 835, 837, 837], "q = (0, 0, 1/2)": [84, 84, 98, 98, 102, 102, 110, 110, 119, 119, 130, 130, 132, 132, 138, 138, 144, 144, 148, 148, 150, 150, 159, 159, 163, 163, 169, 169, 180, 180, 186, 186, 199, 199, 202, 202, 217, 217, 222, 222, 227, 227, 238, 238, 241, 241, 245, 245, 256, 256, 261, 261, 274, 274, 285, 285, 296, 296, 299, 299, 324, 324, 329, 329, 336, 336, 350, 350, 372, 372, 411, 411, 416, 416, 430, 430, 452, 452, 459, 459, 471, 471, 477, 477, 486, 486, 520, 520, 533, 533, 554, 554, 559, 559, 572, 572, 670, 670, 686, 686, 692, 692, 703, 703, 743, 743, 747, 747, 758, 758, 771, 771, 789, 789, 800, 800, 832, 832, 840, 840], "q = (1/2, 0, 1/2)": [94, 94, 96, 96, 107, 107, 108, 108, 119, 119, 126, 126, 130, 130, 132, 132, 138, 138, 150, 150, 154, 154, 157, 157, 167, 167, 171, 171, 180, 180, 190, 190, 195, 195, 206, 206, 218, 218, 220, 220, 227, 227, 233, 233, 237, 237, 246, 246, 257, 257, 261, 261, 268, 268, 287, 287, 297, 297, 303, 303, 317, 317, 333, 333, 339, 339, 357, 357, 365, 365, 413, 413, 419, 419, 427, 427, 449, 449, 459, 459, 465, 465, 484, 484, 493, 493, 513, 513, 534, 534, 553, 553, 563, 563, 570, 570, 671, 671, 686, 686, 692, 692, 703, 703, 741, 741, 753, 753, 760, 760, 761, 761, 789, 789, 804, 804, 832, 832, 840, 840], "q = (1/2, 1/2, 1/2)": [95, 95, 96, 96, 108, 108, 110, 110, 117, 117, 119, 119, 131, 131, 133, 133, 141, 141, 146, 146, 150, 150, 163, 163, 168, 168, 177, 177, 186, 186, 192, 192, 202, 202, 202, 202, 215, 215, 218, 218, 226, 226, 235, 235, 238, 238, 249, 249, 251, 251, 268, 268, 274, 274, 281, 281, 290, 290, 291, 291, 326, 326, 328, 328, 345, 345, 352, 352, 384, 384, 400, 400, 424, 424, 426, 426, 450, 450, 452, 452, 466, 466, 480, 480, 499, 499, 509, 509, 535, 535, 557, 557, 558, 558, 570, 570, 674, 674, 688, 688, 689, 689, 702, 702, 742, 742, 750, 750, 759, 759, 761, 761, 790, 790, 804, 804, 835, 835, 837, 837]}, "dispersion_cm-1": {"(ζ, 0, 0)": {"ζ = 0": [0, 0, 0, 72, 91, 92, 92, 95, 101, 111, 112, 114, 123, 129, 133, 135, 139, "…", 809, 829, 832, 835, 876], "ζ = 1/4*": [23, 28, 52, 70, 77, 85, 96, 98, 107, 109, 111, 119, 122, 122, 128, "…", 811, 829, 832, 835, 877], "ζ = 1/2": [43, 54, 54, 56, 85, 94, 98, 99, 104, 106, 109, 114, 120, 123, 125, 132, "…", 812, 829, 832, 835, 877]}, "(0, ζ, 0)": {"ζ = 0": [0, 0, 0, 72, 91, 92, 92, 95, 101, 112, 112, 114, 123, 129, 129, 133, 136, "…", 826, 829, 835, 850, 859], "ζ = 1/4*": [29, 32, 52, 78, 82, 88, 91, 97, 102, 107, 108, 111, 115, 130, 132, "…", 823, 831, 834, 852, 858], "ζ = 1/2": [56, 56, 62, 62, 86, 86, 94, 94, 104, 104, 107, 107, 125, 125, 132, 132, 139, 139, 147, 147, 158, 158, 169, 169, 172, 172, 178, 178, 186, 186, "…", 783, 783, 797, 797, 818, 818, 833, 833, 855, 855]}, "(0, 0, ζ)": {"ζ = 0": [0, 0, 0, 72, 91, 92, 92, 95, 101, 111, 112, 114, 123, 129, 133, 135, 137, "…", 809, 829, 832, 835, 860], "ζ = 1/4*": [45, 54, 88, 89, 96, 98, 104, 109, 111, 114, 118, 121, 127, 127, 133, "…", 803, 830, 832, 835, 851], "ζ = 1/2": [84, 84, 97, 97, 102, 102, 110, 110, 119, 119, 130, 130, 131, 131, 138, 138, 144, 144, 148, 148, 150, 150, 159, 159, 163, 163, 169, 169, 180, 180, "…", 771, 771, 789, 789, 800, 800, 832, 832, 840, 840]}}, "density_of_states": {"bin_width_cm-1": 50, "percent_of_modes": [0, 4, 12, 12, 11, 9, 7, 4, 6, 7, 5, 4, 0, 5, 5, 5, 5, 0]}, "mean_frequency_cm-1": 378, "mean_frequency_by_element_cm-1": {"Ca": 196, "Cu": 205, "Ge": 291, "O": 466}, "debye_temperature_of_the_mean_frequency_K": 725, "widest_gap_cm-1": 70, "branch_groups": [{"branches": 96, "range_cm-1": [0, 576], "kinetic_energy_percent": {"O": 53, "Ge": 22, "Ca": 12, "Cu": 12}}, {"branches": 24, "range_cm-1": [646, 879], "kinetic_energy_percent": {"O": 89, "Ge": 11}}], "zero_point_energy_meV_per_atom": 70.3, "vibrational_free_energy_meV_per_atom": {"50 K": 70, "100 K": 69, "200 K": 60, "298 K": 44, "600 K": -40, "1000 K": -206}, "vibrational_entropy_J_per_K_mol_atoms": {"50 K": 1.0, "100 K": 4.5, "200 K": 12.2, "298 K": 18.9, "600 K": 33.6, "1000 K": 45.7}, "isochoric_heat_capacity_J_per_K_mol_atoms": {"50 K": 2.6, "100 K": 7.8, "200 K": 14.7, "298 K": 18.6, "600 K": 22.9, "1000 K": 24.1}, "isochoric_specific_heat_at_298_K_J_per_g_K": 0.538, "mean_on_site_force_constant_N_per_m": {"Ca": 104, "Cu": 209, "Ge": 535, "O": 252}, "rms_displacement_along_one_axis_at_298_K_Å": {"Ca": 0.088, "Cu": 0.079, "Ge": 0.068, "O": 0.088}, "rms_displacement_along_one_axis_at_0_K_Å": {"Ca": 0.05, "Cu": 0.041, "Ge": 0.035, "O": 0.057}, "rms_displacement_by_axis_at_298_K_Å": {"Ca": {"a": 0.089, "b": 0.086, "c": 0.085}, "Cu": {"a": 0.075, "b": 0.079, "c": 0.078}, "Ge": {"a": 0.067, "b": 0.067, "c": 0.067}, "O": {"a": 0.089, "b": 0.087, "c": 0.083}}}, "ground_state": {"method": "r²SCAN", "program": "dft", "energy_above_hull_meV_per_atom": 38, "magnetic_order": "antiferromagnetic"}, "notes_on_the_results": {"notes": ["The zone's boundary is listed only where a wave doubles the cell. The softest mode there has 39% of its kinetic energy on Ge, 31% on O and 22% on Cu, and moves the atoms mostly along c.", "The forces are those of its calculated antiferromagnetic order at 0 K.", "The remaining notes are on the crystal's structure and ground state.", "Without a U, the gap in r²SCAN of a compound with moments on an open d shell can be several times too narrow."]}, "run_times": {"this_property": ["r²SCAN single point, 271 runs (spin-polarised): from 44 s (80 atoms, 24 k-points) to 4.3 min (160 atoms, 12 k-points) on 16 vCPUs, summing to 9.5 h.", "PBEsol+U single point, 3 runs (80 atoms, spin-polarised): from 14 s (12 k-points) to 44 s (40 k-points) on 16 vCPUs (AMD EPYC), summing to 79 s.", "PBEsol+U search for the lowest filling of the orbitals (80 atoms, 6 k-points, spin-polarised, light settings): 1.8 min on 16 vCPUs (AMD EPYC).", "PBEsol+U relaxation (80 atoms, 12 k-points, spin-polarised, 7 steps): 58 s on 16 vCPUs (AMD EPYC).", "PBEsol+U single point with band energies, 2 runs (80 atoms, 40 k-points, spin-polarised): 2.5 min (bands at 46 k-points) and 2.7 min (bands at 37 k-points) on 16 vCPUs (AMD EPYC).", "PBEsol+U DFPT permittivity and Born charges with their ground state (80 atoms, 16 k-points, further k-points of its own for the field's response, spin-polarised): 5.8 min on 16 vCPUs (AMD EPYC).", "phonopy, phonon spectrum and thermal properties from given force constants (40 atoms): 13 s on 4 vCPUs (AMD EPYC).", "phonopy, phonon density of states from given force constants (40 atoms): 5 s on 4 vCPUs (AMD EPYC).", "phonopy, phonon dispersion from given force constants (40 atoms): 2 s on 4 vCPUs (AMD EPYC).", "Together these used 156 vCPU-hours."]}}